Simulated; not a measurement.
{"series": "Exchange of Br in SiBr4 with a co-reactant, in the gas", "what_changes": "the co-reactant", "about": "These values are gathered from the members' own records, and the series may have further members that aren't given here. A pair of members is compared in the methods that have both. The methods disagree on it if two put it in opposite orders, each by more than any stated margin, and it's otherwise too close to tell if one is within that margin. Signs are counted likewise. A percentage is null where the mean size is within the margin. Agreement between methods doesn't show that they're right.", "quantities": [{"quantity": "the reaction's enthalpy at 298 K, in kJ/mol", "methods_and_checks": ["Single points, in Gaussian bases, on PBE0-D3(BJ) structures, with shared vibrational and spin–orbit terms. CCSD(T) is in a triple-zeta basis, with MP2's correction to quadruple zeta. A member may never have been made. The check that follows covers only the members that are marked as within it. On 30 measured exchange enthalpies (nearly all the mean, per ligand, of replacing all of a centre's halides, methyls or hydrides with HF or water), ωB97M-V is off by a mean of 5 kJ/mol (11%), and passes the marks that were set beforehand."], "members": [{"member": "HF, which leaves F on the centre and gives H–Br", "note": "It's within the check.", "ωB97M-V": -54.4, "PBE0-D3(BJ)": -42.1, "r²SCAN-D4": -56.5, "ωB97M(2)": -51.4, "CCSD(T)": -53.9}, {"member": "NH3, which leaves NH2 on the centre and gives H–Br", "note": "It's within the check.", "ωB97M-V": 10.3, "PBE0-D3(BJ)": 16.4, "r²SCAN-D4": 13.0, "ωB97M(2)": 12.8, "CCSD(T)": 10.4}, {"member": "H2O, which leaves OH on the centre and gives H–Br", "note": "It's within the check.", "ωB97M-V": -23.7, "PBE0-D3(BJ)": -14.4, "r²SCAN-D4": -24.2, "ωB97M(2)": -21.4, "CCSD(T)": -23.9}, {"member": "H2S, which leaves SH on the centre and gives H–Br", "ωB97M-V": 25.8, "PBE0-D3(BJ)": 23.2, "r²SCAN-D4": 24.3, "ωB97M(2)": 27.1, "CCSD(T)": 25.7}], "agreement": {"margin": 4.0, "all methods": {"on_each_member's_sign": {"agree": 4, "disagree": 0}, "on_each_pair's_order": {"agree": 6, "disagree": 0}}, "PBE0-D3(BJ) against ωB97M-V": {"on_each_member's_sign": {"agree": 4, "disagree": 0}, "on_each_pair's_order": {"agree": 6, "disagree": 0}, "mean_difference": 6.27, "mean_absolute_difference_as_percent_of_the_mean_size": 26.5, "mean_absolute_difference_in_changes_between_members_as_percent_of_their_mean_size": 17.4}, "r²SCAN-D4 against ωB97M-V": {"on_each_member's_sign": {"agree": 4, "disagree": 0}, "on_each_pair's_order": {"agree": 6, "disagree": 0}, "mean_difference": -0.35, "mean_absolute_difference_as_percent_of_the_mean_size": 6.0, "mean_absolute_difference_in_changes_between_members_as_percent_of_their_mean_size": 5.6}, "ωB97M(2) against ωB97M-V": {"on_each_member's_sign": {"agree": 4, "disagree": 0}, "on_each_pair's_order": {"agree": 6, "disagree": 0}, "mean_difference": 2.28, "mean_absolute_difference_as_percent_of_the_mean_size": 8.0, "mean_absolute_difference_in_changes_between_members_as_percent_of_their_mean_size": 1.9}, "CCSD(T) against ωB97M-V": {"on_each_member's_sign": {"agree": 4, "disagree": 0}, "on_each_pair's_order": {"agree": 6, "disagree": 0}, "mean_difference": 0.075, "mean_absolute_difference_as_percent_of_the_mean_size": 0.8, "mean_absolute_difference_in_changes_between_members_as_percent_of_their_mean_size": 0.8}}}, {"quantity": "the saddle point's enthalpy over the separate reactants at 298 K, in kJ/mol", "methods_and_checks": ["Single points, in Gaussian bases, on PBE0-D3(BJ) structures, with shared vibrational and spin–orbit terms. CCSD(T) is in a triple-zeta basis, with MP2's correction to quadruple zeta. A member may never have been made. The check that follows covers only the members that are marked as within it. A check on 9 measured activation energies (of β-hydride elimination from alkyls of B, Al and Ga, and of the decay of SiH4, Si2H6 and GeH4) missed its marks, as only 5 gave a saddle in PBE0. With ωB97M-V added for such saddles, 9 of the same cases give one, and ωB97M-V is off by a mean of 10 kJ/mol (6.3%), and most on Si2H6, whose saddle lies under its products. Its changes between like molecules are 83% off, and too few are clear for a verdict. Any complex of the two reactants isn't calculated here. Where a Lewis acid meets a base such as NH3 or H2O, the barrier from their complex can be higher by 100 kJ/mol or more."], "members": [{"member": "HF, which leaves F on the centre and gives H–Br", "ωB97M-V": 122.0, "PBE0-D3(BJ)": 120.4, "r²SCAN-D4": 111.8, "ωB97M(2)": 130.7, "CCSD(T)": 134.5}, {"member": "NH3, which leaves NH2 on the centre and gives H–Br", "ωB97M-V": 56.6, "PBE0-D3(BJ)": 49.5, "r²SCAN-D4": 51.4, "ωB97M(2)": 59.1, "CCSD(T)": 61.1}, {"member": "H2O, which leaves OH on the centre and gives H–Br", "ωB97M-V": 77.8, "PBE0-D3(BJ)": 73.7, "r²SCAN-D4": 68.9, "ωB97M(2)": 83.8, "CCSD(T)": 85.8}, {"member": "H2S, which leaves SH on the centre and gives H–Br", "ωB97M-V": 149.2, "PBE0-D3(BJ)": 124.2, "r²SCAN-D4": 126.8, "ωB97M(2)": 153.2, "CCSD(T)": 152.9}], "agreement": {"margin": 4.0, "all methods": {"on_each_member's_sign": {"agree": 4, "disagree": 0}, "on_each_pair's_order": {"agree": 5, "disagree": 0, "too_close_to_tell": 1}}, "PBE0-D3(BJ) against ωB97M-V": {"on_each_member's_sign": {"agree": 4, "disagree": 0}, "on_each_pair's_order": {"agree": 5, "disagree": 0, "too_close_to_tell": 1}, "mean_difference": -9.45, "mean_absolute_difference_as_percent_of_the_mean_size": 9.3, "mean_absolute_difference_in_changes_between_members_as_percent_of_their_mean_size": 22.7}, "r²SCAN-D4 against ωB97M-V": {"on_each_member's_sign": {"agree": 4, "disagree": 0}, "on_each_pair's_order": {"agree": 6, "disagree": 0}, "mean_difference": -11.7, "mean_absolute_difference_as_percent_of_the_mean_size": 11.5, "mean_absolute_difference_in_changes_between_members_as_percent_of_their_mean_size": 16.4}, "ωB97M(2) against ωB97M-V": {"on_each_member's_sign": {"agree": 4, "disagree": 0}, "on_each_pair's_order": {"agree": 6, "disagree": 0}, "mean_difference": 5.3, "mean_absolute_difference_as_percent_of_the_mean_size": 5.2, "mean_absolute_difference_in_changes_between_members_as_percent_of_their_mean_size": 6.4}, "CCSD(T) against ωB97M-V": {"on_each_member's_sign": {"agree": 4, "disagree": 0}, "on_each_pair's_order": {"agree": 6, "disagree": 0}, "mean_difference": 7.18, "mean_absolute_difference_as_percent_of_the_mean_size": 7.1, "mean_absolute_difference_in_changes_between_members_as_percent_of_their_mean_size": 9.3}}}]}